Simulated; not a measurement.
{"formula": "Ba3P6O6N8", "space_group": "P-3", "property": "point defect", "of": {"defect": "interstitial N"}, "method": {"name": "r²SCAN supercell at one k-point, searched from several starting structures in PBEsol, relaxed in VASP, given its energies by single points in our DFT code, corrected for its size, and set against HSE06's band edges", "program": "VASP 6.6.1 for the supercells' structures, with our DFT code for their energies, our DFT code for the band edges and the permittivity, and pydefect 0.10.1 for the correction", "known_error": "This sort of defect wasn't checked systematically, but donors' levels deeper than 0.1 eV were 0.4 eV from measured ones on average, and anion vacancies' 0.6 eV, and localised holes were up to 0.8 eV too deep; formation energies were 0.5 eV off for Schottky and Frenkel pairs, nearly all in halides, and a like calculation of neutral oxygen vacancies was 0.8 eV off. All those tests but the oxygen vacancies' had VASP's energies for the supercells, and not our DFT code's. The cells weren't relaxed again in our DFT code, which would usually change the energies only slightly. A capture's relaxation and emission peak are more sensitive to that."}, "notes": ["Charges from +3 to −3 were calculated, in a supercell of 69 atoms whose images lie 9.8 Å apart. There, at one mean-value k-point, away from Γ, VASP relaxed 36 defect structures with PBEsol, and then, with r²SCAN, the best at each charge that the defect held. A relaxation stops, often at its first step in the second functional, once it is predicted to gain under 4 meV more in the first or 8 meV in the second, and that gain is counted. One that runs out of steps may have up to 50 meV left. The size correction (after Kumagai and Oba) uses a static permittivity of 9.9 to 11.0 by axis.", "The remaining notes are on the crystal's structure and ground state.", "The gap in r²SCAN is typically 20 to 30% too narrow, by our tests."], "caution": "Some of these results are doubtful; see the notes after them.", "values": {"host_band_gap_eV": 6.03, "stable_charges": [3, 2, 1, -1, -2, -3], "further_charges_may_be_stable": true, "transition_levels": [{"charges": "+3/+2", "above_valence_band_eV": 0.62, "below_conduction_band_eV": 5.4}, {"charges": "+2/+1", "above_valence_band_eV": 1.18, "below_conduction_band_eV": 4.84}, {"charges": "+1/-1", "above_valence_band_eV": 1.84, "below_conduction_band_eV": 4.18}, {"charges": "-1/-2", "above_valence_band_eV": 2.03, "below_conduction_band_eV": 4.0}, {"charges": "-2/-3", "above_valence_band_eV": 2.21, "below_conduction_band_eV": 3.82, "kind": "hole localised at the defect"}], "formation_energy_with_fermi_level_at_valence_band_top_eV": {"+3": 1.68, "+2": 2.3, "+1": 3.48, "0": 5.47, "-1": 7.16, "-2": 9.19, "-3": 11.4}, "formation_energy_with_fermi_level_in_mid_gap_eV": 2.36, "growth_for_these_energies": {"chemical_potentials_from_elements_at_0_K_eV": {"N": -0.99}, "in_equilibrium_with": ["solid Ba₃P₁₄ from the Materials Project", "solid BaP₁₀ from the Materials Project", "solid Ba₃(PO₄)₂ from the Materials Project"]}, "unpaired_electrons": {"+3": 0, "+2": 1, "+1": 0, "-1": 0, "-2": 1, "-3": 0}, "capture_of_a_carrier": {"charge_before": -2, "captures": "electron", "zero_phonon_line_eV": 3.82, "relaxation_energy_eV": 0.95, "mean_phonon_energy_meV": 89, "huang_rhys_factor": 10.7, "classical_barrier_to_nonradiative_capture_eV": 2.16, "emission_peak_if_radiative_eV": 2.87, "emission_width_at_300_K_eV": 0.71}}, "structure": {"cell": {"a": 7.419, "c": 6.333}, "sites": [["Ba", "1a", 0, 0, 0], ["Ba", "2d", "1/3", "2/3", 0.1146], ["P", "6g", 0.1763, 0.4002, 0.6027], ["O", "6g", 0.0772, 0.3679, 0.8211], ["N", "2d", "1/3", "2/3", 0.5724], ["N", "6g", 0.0229, 0.3283, 0.4019]], "relaxed_in": "r²SCAN", "starting_structure": "a measured one from the Crystallography Open Database"}, "ground_state": {"method": "r²SCAN", "program": "our DFT code", "energy_above_hull_meV_per_atom": 0, "magnetic_order": "none"}, "notes_on_the_results": {"notes": ["Aligned by the mean electrostatic potential, HSE06's valence-band top lies 0.64 eV below r²SCAN's, and its conduction-band bottom 0.28 eV above r²SCAN's, whose gap is 5.11 eV with the supercell's settings. Unless it is said below, a deep level stays put while those edges move, so its depth changes by that edge's shift.", "The formation energies and levels are from single points in our DFT code with r²SCAN, at the same k-point, on the structures that VASP relaxed: the perfect cell's and the defect's at charges of +3, +2, +1, 0, −1, −2 and −3, and also as the trapped hole distorts it. The elements' energies are our DFT code's too, as the chemical potentials are. The structures, the spins, the orbitals that decide which states count and the relaxation that follows a capture are VASP's. So are r²SCAN's own gap and band edges above, and the energy by which the perfect crystal traps a carrier, which therefore compares only roughly with the energies here.", "The level (+1/−1) takes more than one electron at once (negative U), and there the charge 0 lies 0.14 eV higher. At the level (−2/−3) the hole is localised on a pair of N that were 2.56 Å apart. Its energy is taken from the orbital that it empties, in the distorted cell with that orbital filled, since r²SCAN would spread it out, and moves with the valence-band top from r²SCAN to HSE06.", "At a charge of −3, it has 2 P at 1.61 Å, and 2 P atoms have moved 0.9 to 1.0 Å towards it. At a charge of −1, it has 1 N at 1.45 Å and 1 P at 1.60 Å, and one O atom has moved 1.2 Å away from it. At a charge of +1, it has 1 N at 1.23 Å. At a charge of +2, with one unpaired electron and 61% of the atoms' spin on one N, it has 1 N at 1.19 Å, and one P atom has moved 0.9 Å away from it. At a charge of +3, it has 1 N at 1.13 Å, and one P atom has moved 1.1 Å away from it. At a charge of −2 the defect has the localised hole. It is shared by two N, which close from 2.56 to 2.39 Å and hold 45% and 27% of its orbital.", "By these energies the crystal can't form from N₂ and O₂ at 1000 K and 1 bar (−1.03 eV for N and −1.10 eV for O), so the growth that needs the least of those gases is taken, whether or not it is the best. From its element at 0 K, whatever else that would form, it costs 0.99 eV less.", "At a charge of −2 the defect can capture an electron from the conduction-band bottom, which frees 3.82 eV. The atoms then move, by 1.9 amu^½ Å in mass-weighted distance, and give 0.95 eV to phonons, so the emission peaks at 2.87 eV. Of that relaxation, 0.31 eV is the correction for the cell's size, mostly for the ions' polarisation beyond it. The motion and its forces are only those within the cell. By the forces that set off that motion, the phonons' mean energy is 89 meV, and so the Huang–Rhys factor is 11. That makes the band 0.69 eV wide at half its height in the cold, and 0.71 eV at 300 K. The two states' parabolas cross 2.2 eV up, which is the classical barrier to capture without light. Any error in HSE06's gap passes into these energies. Stiff modes rule the phonons' mean energy, so the Huang–Rhys factor is a lower bound. The electron is taken from its band's edge, though by this method it first traps itself in this crystal, by 1.42 eV, which would lower the zero-phonon line by as much. In our tests in GaN, this method's emission peaks were 0.15 to 0.9 eV too low.", "The search stops at a charge of +3, though the defect has more electrons to lose. So a level may be missing, and the formation energy too high where the Fermi level is low.", "By this method a hole also traps itself in the perfect crystal, by 0.23 eV, so no more than the rest of its depth binds it to the defect.", "With the Fermi level less than 2.23 eV below the conduction-band bottom its energy is below zero, so it would form until it had pushed the Fermi level back.", "The size correction reaches 1.7 eV, so the energy at a charge of +3 is less sure. The level (+3/+2) lies inside r²SCAN's own valence band, and would leave the gap if it moved with that edge to HSE06's. The charge −2 is stable by only 0.09 eV, which is within this method's error, so it may not be stable at all. Each charge's spin was chosen at a k-point that splits degenerate levels, and in PBEsol unless another came close there, so a higher one may be the true one. Only its likeliest places were calculated, so a lower one may have been missed. Only the nearest neighbours are listed, so longer bonds may be left out. HSE06 often makes so wide a gap too narrow, by a few tenths of an eV or, in the widest, by over 2 eV, so levels may lie further from one edge or both than is given, and one just inside the true gap may be missed. The edges' error also passes into the formation energies of charged states, and of those with a shallow or localised carrier."]}, "run_times": {"this_property": ["Our DFT code, r²SCAN single point (23 atoms, 36 k-points): 11 s on 4 vCPUs (AMD EPYC).", "Our DFT code, HSE06 single point with band energies (23 atoms, 18 k-points, bands at 2 k-points): 61 s on 16 vCPUs (AMD EPYC).", "Our DFT code, r²SCAN single point with band energies (23 atoms, 80 k-points, bands at 4 k-points): 15 s on 4 vCPUs (AMD EPYC).", "Our DFT code, r²SCAN DFPT Γ-point phonons, permittivity and Born charges with their ground state (23 atoms, 36 k-points, further k-points of its own for the field's response): 33 s on 16 vCPUs (AMD EPYC).", "pydefect, finite-size charge corrections, 47 runs: 2 to 5 s each on 4 vCPUs, summing to 2.3 min.", "Our DFT code, r²SCAN single point, 9 runs (1 k-point): from 34 s (70 atoms, charged cell) to 1.7 min (70 atoms, spin-polarised) on 4 vCPUs (Intel Xeon), summing to 8.4 min.", "Our DFT code, r²SCAN single point with band energies (23 atoms, 80 k-points, bands at 13 k-points): 1.9 min on 4 vCPUs (Intel Xeon).", "Its runs, timed or not, include those on the perfect crystal, and any on an element, but not those behind its hull of competing phases."]}}